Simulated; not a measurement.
{"formula": "Ba2ZnTe2F2", "space_group": "P-4m2", "property": "refractive index and optical absorption", "method": {"name": "r²SCAN+rVV10 by independent particles, moved to HSE06's gap, without excitons, local fields, phonons or spin–orbit coupling", "program": "dft", "known_error": "In our tests on 54 crystals with direct gaps over 1.2 eV, it missed the refractive index measured below the gap by 3% on average, while Abbe numbers were about a quarter too high, and absorption near the edge was often only half the measured."}, "notes": ["If p, d or f levels of Te form a band edge, spin–orbit coupling mixes them, which can brighten a weak or forbidden transition, though not one that parity forbids, and can shrink the spread between polarisations.", "The onsets share the error of HSE06's gap. In our tests on 150 semiconductors to which it gave 1 to 4 eV, HSE06 missed the measured gap by 0.3 eV on average, and was up to about 1 eV too narrow in ionic ones.", "The remaining notes are on the crystal's structure and ground state.", "The gap in r²SCAN+rVV10 is typically 20 to 30% too narrow, by our tests.", "With spin–orbit coupling a gap in r²SCAN+rVV10 is usually too narrow, so it needn't be nearer the real one than the gap without."], "caution": "Some of these results are doubtful; see the notes after them.", "structure": {"cell": {"a": 4.426, "c": 9.392}, "sites": [["Ba", "2g", 0, 0.5, 0.3457], ["Zn", "1a", 0, 0, 0], ["Te", "2g", 0, 0.5, 0.8381], ["F", "1c", 0.5, 0.5, 0.5], ["F", "1d", 0, 0, 0.5]], "relaxed_in": "r²SCAN+rVV10", "starting_structure": "a calculated one from the Open Quantum Materials Database"}, "values": {"refractive_index_at_long_wavelengths": 2.32, "electronic_permittivity": 5.39, "refractive_index_at_589_nm": 2.49, "refractive_index_at_589_nm_by_polarisation": {"across c": 2.54, "along c": 2.37}, "birefringence_at_long_wavelengths": 0.115, "birefringence_at_589_nm": 0.165, "abbe_number": null, "onset_of_direct_absorption_at_1_per_μm_eV": 2.68, "onset_above_band_gap_eV": 0.28, "onset_of_direct_absorption_at_10_per_μm_eV": 3.97, "direct_absorption_at_589_nm_per_μm": 0, "efficiency_of_an_ideal_solar_cell_0.5_μm_thick_by_direct_absorption_percent": 9.9}, "ground_state": {"method": "r²SCAN+rVV10", "program": "dft", "energy_above_hull_meV_per_atom": 2, "magnetic_order": "none"}, "notes_on_the_results": {"notes": ["Every transition is moved up by 0.46 eV, which makes the least direct gap 2.39 eV, as in HSE06. That is also its band gap.", "The transition across r²SCAN+rVV10's least direct gap, at Γ, is weak: its Kane energy 2|p|²/m is 0.72 eV, as a mean over polarisations (1.1 across c and 0.00 along c). That is summed over the 2 transitions within about 0.03 eV of the lowest. The first transition at that point whose mean Kane energy is 1 eV or more lies 0.54 eV higher.", "Some polarisation reaches 1 per μm at 2.57 eV, and at 2.97 eV all of them do, a spread of 0.40 eV. By axis, it is first reached at 2.57 eV across c and 2.97 eV along c.", "Up to 9 eV, the mean ε₂, smoothed by 0.1 eV, has peaks of 9.7 at 4.3 eV and 10 at 5.3 eV.", "The mean index rises by 0.1574 from 656 to 486 nm, for an Abbe number of 9.4, which doesn't count, since the crystal absorbs at or near those wavelengths.", "Sunlight (AM1.5G) offers 7.6 mA/cm² above the band gap of 2.39 eV, of which a film 500 nm thick on a mirror, with no reflection at its front, absorbs 5.2. With only the radiative loss of a perfect absorber with that gap, a film's efficiency would be 9.9%.", "Spin–orbit coupling, which is left out, narrows the least direct gap by 0.27 eV, and may move the onsets by as much."]}, "run_times": {"this_property": ["HSE06 single point with band energies (7 atoms, 75 k-points, bands at 3 k-points): 18 s on 16 vCPUs (AMD EPYC).", "r²SCAN+rVV10 single point with independent-particle optics, 2 runs (7 atoms, 100 k-points): 22 s (1 k-point for the optics, 24 empty bands) and 3.1 min (44 empty bands, k·p interpolation between the k-points) on 4 vCPUs (AMD EPYC).", "Together these used 19 vCPU-minutes."]}}